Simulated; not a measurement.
{"material": "Fm-3m Au(111) on P-3m1 Co₂AlSi₂(0001)", "family": "joints between two conductors", "design": {"substrate": "Co2AlSi2", "film": "Au", "fit": 1}, "method": "One abrupt interface between two stoichiometric slabs in vacuum, at 0 K, with the film strained to the substrate. Indices are on the axes of each space group's standard setting. Each crystal was relaxed beforehand in r²SCAN+rVV10 in VASP. The learned potential PET-MAD ranked its faces and endings, and with D3 chose the arrangement, and but for magnetic metals and some other magnets set the film's thinning and inner displacements and each slab's far face, which DFT holds as they are. r²SCAN+rVV10 in our DFT code (PAW, 480 eV, dipole correction) relaxed up to 6 Å on each side of the interface, and the same atoms of each slab alone, for up to three pairs of endings. The values are those of the pair with the highest work of separation less the cost of its two cuts, which is the potential's less what the bare slabs gain in DFT.", "check_against_measurements": {"summary": "The works were compared with published values for 30 pairs. The 6 pairs of solid elements, whose values rest on estimated surface energies, were 0.27 J/m² off (root mean square), but the 24 of a metal on a carbide, nitride or boride, mostly measured as liquid drops and then raised by 28% (the median by which the solid metals' calculated surface energies exceed their liquids' measured surface tensions), were 1.3 J/m² too high on average, and their differences hardly beat predicting none (1.15 against 1.26 J/m²). The work functions of 41 faces, nearly all of elements, were 0.31 eV off, and 0.11 eV too low on average. Works between other compounds, and the distance, are unchecked. About a fifth of the library was added after this comparison: most of its magnets, ordered alloys and semimetals, every crystal of over 24 atoms, and those with Pr, Nd or a noble gas.", "properties": {"work of separation": {"bar": "missed, with an error in a change of 1.18 J/m², against a bar of 0.45 and 1.44 for predicting no change", "least_change_taken_as_resolved": "1.45 J/m²"}, "contact potential": {"bar": "missed, with an error in a change of 0.41 eV, against a bar of 0.30 and 0.82 for predicting no change", "least_change_taken_as_resolved": "0.45 eV"}}}, "warnings": ["Nothing tests how far the two crystals would react in time, or whether this interface could be grown. Other faces, endings or oxygen contents can give very different values."], "substrate": {"formula": "Co2AlSi2", "space_group": "P-3m1", "lattice_lengths_A": [3.884, 3.884, 4.58], "face": "(0001)", "cells_in_the_ending": 1, "outer_planes_before_relaxing": "Si, Co at 0.9 Å, Al at 1.6 Å, Co at 2.3 Å", "on_the_relaxed_bare_face": "each element's outermost atom lies at a depth of 0.0 Å for Si, 0.8 Å for Co and 1.4 Å for Al", "bare_work_function_eV": 5.11}, "film": {"formula": "Au", "space_group": "Fm-3m", "lattice_lengths_A": [4.112, 4.112, 4.112], "face": "(111)", "cells_in_the_ending": 1, "outer_planes_before_relaxing": "Au, Au at 2.4 Å", "note": "The lattice lengths are the unstrained crystal's, and the bare levels the strained film's.", "bare_work_function_eV": 5.24}, "fit": "7 cells of Au(111) on 4 of Co₂AlSi₂(0001), with [3-1-2] along [11-20], in 52.3 Å² and 95 atoms; the film is strained by +1.0% and +1.0% in the plane and −1.4% along its normal", "values": {"work_of_separation_J_per_m2": 2.44, "shortest_distance_across_A": 2.35, "contact_potential_eV": 0.14}, "standard_errors": {}, "definitions": {"work_of_separation_J_per_m2": "The energy to part the interface into two relaxed slabs, with the film still strained.", "shortest_distance_across_A": "The shortest distance between an atom of the substrate and one of the film.", "contact_potential_eV": "The film's work function less the substrate's, on the bare faces that join."}, "search": ["the learned potential PET-MAD, with D3's dispersion, relaxed 32 placings, and has a work of separation of 2.68 J/m² for this one", "Co₂AlSi₂ ends, before relaxing and in one cell of its face, in Si, Co at 0.9 Å, Al at 1.6 Å, Co at 2.3 Å"], "other_endings": [], "bonding": "shortest distance across 2.35 Å (Au–Si, the film's atom first); contacts within 1.17 times their covalent radii and 0.7 Å of both atoms' shortest: Au–Si 23.0 per nm² at 2.35–2.76 Å, Au–Co 7.7 per nm² at 2.66–2.86 Å", "structure": {"cell_A": [[7.768, 0.0, 0.0], [-3.884, 6.727, 0.0], [0.0, 0.0, 38.4]], "symbols": "Si Co Al Co Si Si Co Al Co Si Si Co Al Co Si Si Co Al Co Si Si Co Al Co Si Si Co Al Co Si Si Co Al Co Si Si Co Al Co Si Si Co Al Co Si Si Co Al Co Si Si Co Al Co Si Si Co Al Co Si Au Au Au Au Au Au Au Au Au Au Au Au Au Au Au Au Au Au Au Au Au Au Au Au Au Au Au Au Au Au Au Au Au Au Au", "substrate_atoms": 60, "positions_from_the_learned_potential_A": [[0.0, 2.25, 7.44], [1.94, 1.13, 8.19], [0.0, 0.01, 8.86], [0.0, 2.25, 9.73], [1.94, 1.13, 10.52], [-0.0, 2.24, 11.96], [1.94, 1.12, 12.8], [0.0, 0.0, 13.54], [0.0, 2.24, 14.28], [1.94, 1.12, 15.12], [-0.02, 2.25, 16.54], [1.94, 1.12, 17.35], [0.02, 0.01, 18.06], [0.01, 2.24, 18.9], [1.95, 1.12, 19.6], [-1.94, 5.61, 7.44], [0.0, 4.49, 8.19], [-1.94, 3.37, 8.86], [-1.94, 5.61, 9.73], [-0.0, 4.49, 10.52], [-1.94, 5.61, 11.96], [0.0, 4.48, 12.8], [-1.94, 3.36, 13.54], [-1.94, 5.61, 14.28], [-0.01, 4.48, 15.11], [-1.94, 5.58, 16.54], [-0.02, 4.48, 17.35], [-1.94, 3.36, 18.18], [-1.94, 5.61, 18.9], [0.15, 4.48, 19.59], [3.88, 2.25, 7.44], [5.83, 1.13, 8.19], [3.88, 0.01, 8.86], [3.88, 2.25, 9.73], [5.83, 1.13, 10.52], [3.88, 2.24, 11.96], [5.83, 1.12, 12.8], [3.88, 0.0, 13.54], [3.88, 2.24, 14.28], [5.83, 1.13, 15.11], [3.9, 2.25, 16.54], [5.84, 1.15, 17.35], [3.87, 0.01, 18.05], [3.89, 2.24, 18.9], [5.75, 0.99, 19.59], [1.94, 5.61, 7.44], [3.89, 4.49, 8.19], [1.94, 3.37, 8.86], [1.94, 5.61, 9.73], [3.88, 4.49, 10.52], [1.94, 5.61, 11.96], [3.88, 4.48, 12.8], [1.94, 3.36, 13.54], [1.94, 5.61, 14.28], [3.89, 4.48, 15.11], [1.94, 5.6, 16.48], [3.9, 4.46, 17.35], [1.95, 3.34, 18.06], [1.94, 5.6, 18.71], [3.81, 4.62, 19.59], [-2.48, 4.98, 30.96], [-3.03, 6.58, 28.57], [3.62, 5.3, 26.23], [-2.51, 4.98, 23.93], [-3.05, 6.46, 21.36], [2.52, 4.02, 30.96], [1.96, 5.62, 28.57], [0.85, 4.34, 26.23], [2.45, 4.01, 23.84], [1.95, 5.62, 21.37], [4.74, 2.09, 30.96], [4.18, 3.69, 28.57], [3.06, 2.41, 26.23], [4.74, 2.07, 23.93], [4.17, 3.55, 21.65], [-0.26, 3.05, 30.96], [-0.81, 4.65, 28.57], [-1.93, 3.37, 26.23], [-0.24, 3.07, 23.92], [-0.93, 4.74, 21.65], [1.96, 1.13, 30.96], [1.41, 2.73, 28.57], [0.29, 1.45, 26.23], [1.95, 1.13, 23.79], [1.33, 2.79, 21.36], [0.3, 5.94, 30.96], [3.62, 0.81, 28.57], [-1.37, 6.26, 26.23], [0.32, 5.99, 23.85], [3.69, 0.87, 21.38], [6.95, 0.17, 30.96], [6.4, 1.77, 28.57], [5.28, 0.49, 26.23], [6.98, 0.12, 23.84], [6.54, 1.83, 21.64]], "relaxed_positions_A": [[0.0, 2.25, 7.44], [1.94, 1.13, 8.19], [0.0, 0.01, 8.86], [0.0, 2.25, 9.73], [1.94, 1.13, 10.52], [-0.0, 2.24, 11.96], [1.94, 1.12, 12.8], [0.0, 0.0, 13.54], [0.0, 2.24, 14.28], [1.94, 1.12, 15.13], [-0.01, 2.26, 16.54], [1.94, 1.12, 17.37], [0.02, 0.01, 18.07], [0.0, 2.24, 18.93], [1.95, 1.12, 19.64], [-1.94, 5.61, 7.44], [0.0, 4.49, 8.19], [-1.94, 3.37, 8.86], [-1.94, 5.61, 9.73], [-0.0, 4.49, 10.52], [-1.94, 5.61, 11.96], [0.0, 4.48, 12.8], [-1.94, 3.36, 13.54], [-1.94, 5.61, 14.28], [-0.01, 4.48, 15.13], [-1.94, 5.58, 16.54], [-0.03, 4.48, 17.37], [-1.94, 3.36, 18.19], [-1.94, 5.61, 18.93], [0.16, 4.47, 19.63], [3.88, 2.25, 7.44], [5.83, 1.13, 8.19], [3.88, 0.01, 8.86], [3.88, 2.25, 9.73], [5.83, 1.13, 10.52], [3.88, 2.24, 11.96], [5.83, 1.12, 12.8], [3.88, 0.0, 13.54], [3.88, 2.24, 14.28], [5.83, 1.13, 15.13], [3.91, 2.25, 16.54], [5.84, 1.15, 17.37], [3.87, 0.0, 18.07], [3.88, 2.24, 18.92], [5.74, 0.99, 19.63], [1.94, 5.61, 7.44], [3.89, 4.49, 8.19], [1.94, 3.37, 8.86], [1.94, 5.61, 9.73], [3.88, 4.49, 10.52], [1.94, 5.61, 11.96], [3.88, 4.48, 12.8], [1.94, 3.36, 13.54], [1.94, 5.61, 14.28], [3.89, 4.48, 15.12], [1.94, 5.61, 16.5], [3.91, 4.46, 17.37], [1.95, 3.35, 18.07], [1.94, 5.61, 18.74], [3.82, 4.62, 19.63], [-2.48, 4.97, 30.97], [-3.04, 6.57, 28.58], [3.62, 5.29, 26.24], [-2.51, 4.97, 23.96], [-3.03, 6.47, 21.42], [2.51, 4.01, 30.97], [1.96, 5.61, 28.58], [0.84, 4.33, 26.24], [2.43, 4.01, 23.87], [1.95, 5.61, 21.4], [4.73, 2.09, 30.97], [4.18, 3.69, 28.58], [3.06, 2.41, 26.24], [4.75, 2.07, 23.96], [4.17, 3.56, 21.69], [-0.26, 3.05, 30.97], [-0.82, 4.65, 28.58], [-1.93, 3.37, 26.24], [-0.25, 3.07, 23.96], [-0.92, 4.74, 21.69], [1.96, 1.13, 30.97], [1.4, 2.73, 28.58], [0.29, 1.45, 26.24], [1.96, 1.13, 23.82], [1.32, 2.76, 21.42], [0.29, 5.93, 30.97], [3.62, 0.8, 28.58], [-1.38, 6.25, 26.24], [0.32, 6.01, 23.88], [3.69, 0.87, 21.42], [6.95, 0.17, 30.97], [6.4, 1.77, 28.58], [5.28, 0.49, 26.24], [6.99, 0.1, 23.87], [6.52, 1.82, 21.69]], "largest_force_eV_per_A": 0.01}, "run_times": ["structure search with the learned potential PET-MAD and D3 (95 atoms): 132 s on 16 vCPUs (AMD EPYC).", "r²SCAN+rVV10 relaxation of a slab in our DFT code, 3 runs (35 to 95 atoms): 59 to 384 s each on 16 vCPUs (AMD EPYC, Intel Xeon).", "r²SCAN+rVV10 single point of a slab in our DFT code, 3 runs (35 to 95 atoms): 37 to 275 s each on 16 vCPUs (AMD EPYC, Intel Xeon)."]}